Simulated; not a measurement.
{"material": "V₃Rh on CdS(000-1)", "family": "metallic compounds on III–V and II–VI semiconductors", "design": {"semiconductor": "CdS", "face": "(000-1)", "contact": "V3Rh"}, "name": "V₃Rh on CdS(000-1)", "semiconductor": "CdS", "semiconductor_face": "(000-1)", "contact": "V3Rh", "contact_structure": "relaxed from COD 1538188", "contact_space_group": "Pm-3n", "spin": "none, so any magnetic order is left out", "terminating_element": null, "segregated_element": null, "method": "Periodic cells of alternating semiconductor and contact, each with two interfaces and its own orientation of the contact, which takes the strain. The learned potential PET-MAD chose each cell's endings and arrangement. Our DFT code then relaxed all but the semiconductor's middle in r²SCAN (PAW, 480 eV). A barrier joins r²SCAN's Fermi level to the bulk's HSE06 band edges through the electrostatic potential in that middle, with spin–orbit coupling in the valence edge. It is the named face's, and the interface energy is the mean of that face's and the opposite one's. The interface energy is against the bulk semiconductor and the strained contact, whose strain energy is the learned potential's, at the chemical potentials given, which are in the middle of any range that is left free, and against the pure element for any added atoms. That with no reservoir has each cell at the potentials that favour it least, of those that the two crystals allow. A relaxation has settled once its forces are under 0.12 eV/Å and the next step promises under 0.03 eV, or once they are under 0.35 eV/Å and two steps have gained under 0.03 eV.", "check_against_measurements": {"summary": "This method failed its comparison with measurements on such contacts. Against 47 published barriers of cleanly laid contacts on III–V crystals, nearly all pure metals and two on an antimony-covered face, it was 0.30 eV off (root mean square), and 0.19 eV too low on average. The difference between two contacts on one crystal was 0.22 eV off, which is worse than the 0.17 eV of predicting none, though the difference between two semiconductors under one metal did beat that. These compounds, the ordered alloys and interface energies are unchecked. So these values are this method's, and aren't known to be a real contact's.", "properties": {}}, "notes": ["with one cell, the barrier is that of the arrangement found, and another search could give a different one", "on this polar face the barrier is rough, as the potential's slope in the semiconductor's middle is followed in a straight line to the face", "every interface is clean and at 0 K; the search lets the outer 3 to 4 Å of each crystal mix, which for a reactive metal can take up most or all of the contact, as that may be only 11 Å thick", "the search is short and can miss the lowest arrangement, and the barriers have no image lowering or band bending", "the k-mesh is shifted to leave out the zone's centre, so states at a band's very edge aren't sampled; a negative barrier means that the Fermi level lies in the band, and its size is rough", "VASP supplied the band edges' small steps from the k-mesh to the true extrema, and the spin–orbit shift", "the search could add or remove outer atoms, so the element that meets the contact needn't be the one that usually ends this face", "the comparison with measurements above has no II–VI crystal; in a separate one, electron barriers on ZnS, ZnTe and CdTe were nearly 0.4 eV too low"], "caution": "Some of these results are doubtful; see the notes after them.", "electron_barrier_eV": 0.24, "hole_barrier_eV": 1.92, "hse06_band_gap_eV": 2.16, "interface_energy_J_per_m2": 0.54, "interface_energy_with_no_reservoir_J_per_m2": 1.28, "values_are": "means over the cells", "cells_without_a_result": 0, "barrier_standard_error_eV": 0.14, "barrier_standard_error_is": "from the 0.14 eV by which such a contact's cells usually scatter", "chemical_potentials_against_the_elements_eV": {"Cd": -0.81, "S": -0.81, "V": -0.24, "Rh": -0.73}, "cells": [{"contact_face": "(111)", "contact_strains_percent": [-5.1, -5.1], "area_angstrom2": 105.4, "formula": "Cd48Rh29S59V90", "electron_barrier_eV": 0.24, "hole_barrier_eV": 1.92, "interface_energy_J_per_m2": 0.54, "rough_electron_barrier_at_the_opposite_face_eV": 0.07, "depth_of_the_deepest_atom_whose_bonding_differs_from_the_bulks_angstrom": 3.4, "k_mesh": [4, 4, 1], "largest_force_eV_per_angstrom": 0.113, "relaxation_settled": true, "thickest_mixed_layer_angstrom": 0.3, "contact_atoms": 119, "contact_atoms_over_3.6_angstrom_from_the_semiconductors": 79, "structure_from_the_learned_potential": {"lattice_angstrom": [[8.341, 7.223, 0.0], [-10.426, 3.612, 0.0], [-0.059, -3.979, 39.651]], "species": ["V", "V", "V", "V", "V", "V", "V", "V", "V", "Rh", "Rh", "Rh", "V", "V", "V", "V", "V", "V", "V", "V", "V", "Rh", "Rh", "Rh", "V", "V", "V", "V", "V", "V", "V", "V", "V", "S", "S", "S", "S", "S", "S", "S", "S", "S", "Cd", "Cd", "Cd", "Cd", "Cd", "Cd", "Cd", "S", "S", "S", "S", "S", "S", "S", "Cd", "Cd", "Cd", "Cd", "Cd", "Cd", "Cd", "S", "S", "S", "S", "S", "S", "S", "Cd", "Cd", "Cd", "Cd", "Cd", "Cd", "Cd", "S", "S", "S", "S", "S", "S", "S", "Cd", "Cd", "Cd", "Cd", "Cd", "Cd", "Cd", "S", "S", "S", "S", "S", "S", "S", "Cd", "Cd", "Cd", "Cd", "Cd", "Cd", "Cd", "S", "S", "S", "S", "S", "S", "S", "Cd", "Cd", "Cd", "Cd", "Cd", "Cd", "Cd", "S", "S", "S", "S", "S", "S", "S", "Cd", "Cd", "Cd", "Cd", "Cd", "Cd", "S", "S", "S", "S", "S", "S", "S", "Rh", "Rh", "S", "V", "V", "V", "V", "V", "V", "V", "V", "V", "Rh", "Rh", "Rh", "V", "V", "V", "V", "V", "V", "V", "V", "V", "Rh", "Rh", "Rh", "V", "V", "V", "V", "V", "V", "V", "V", "V", "Rh", "Rh", "Rh", "V", "V", "V", "V", "V", "V", "V", "V", "V", "Rh", "Rh", "Rh", "V", "V", "V", "V", "V", "V", "V", "V", "V", "Rh", "Rh", "Rh", "V", "V", "V", "V", "V", "V", "V", "V", "V", "Rh", "Rh", "Rh", "V", "V", "V", "V", "V", "V", "V", "V", "V", "Rh", "Rh", "Rh"], "cartesian_positions_angstrom": [[-4.318, 2.128, -15.206], [7.702, 7.265, -15.194], [4.057, 5.138, -15.178], [-4.799, 4.863, -15.196], [-0.11, 9.956, -15.194], [1.976, 3.348, -15.176], [-2.201, 8.158, -15.168], [-2.218, 3.92, -15.174], [1.453, 6.053, -15.158], [1.775, 8.446, -14.432], [-0.304, 2.406, -14.419], [-4.44, 7.279, -14.386], [-6.232, 3.723, -13.827], [-8.718, 4.602, -13.815], [0.022, 4.838, -13.801], [-2.593, 1.416, -13.786], [3.772, 6.964, -13.773], [6.238, 6.109, -13.768], [-2.538, 5.782, -13.766], [-6.685, 6.287, -13.759], [-0.5, 7.496, -13.684], [-1.71, 9.701, -13.151], [-3.796, 3.672, -13.116], [2.462, 4.852, -13.073], [-1.422, 3.527, -12.324], [0.824, 9.718, -12.326], [1.268, 2.797, -12.29], [3.278, 8.758, -12.283], [1.197, 6.959, -12.242], [-4.857, 5.843, -12.203], [4.945, 4.83, -12.187], [-2.857, 7.528, -12.149], [-0.77, 1.017, -12.084], [-1.073, 5.723, -11.889], [-8.916, 4.187, -11.525], [-2.892, 1.865, -11.48], [6.761, 6.069, -11.441], [3.494, 3.125, -11.421], [-5.713, 3.66, -11.413], [3.386, 6.572, -11.397], [-0.499, 8.27, -11.205], [-0.195, 2.774, -10.51], [-4.111, 7.101, -9.515], [-2.014, 3.599, -8.699], [2.082, 3.613, -8.771], [4.139, 7.069, -8.726], [-6.169, 3.668, -8.71], [-0.114, 7.398, -8.652], [8.295, 7.25, -8.89], [4.278, 4.657, -8.112], [-4.072, 4.881, -8.094], [2.106, 8.447, -8.088], [-8.336, 4.782, -8.075], [-2.285, 8.461, -8.079], [0.055, 4.97, -8.032], [-2.159, 1.155, -8.036], [-8.341, 4.816, -5.5], [4.17, 4.816, -5.5], [-4.17, 4.816, -5.5], [-2.085, 8.427, -5.5], [-2.085, 1.204, -5.5], [0.0, 4.816, -5.5], [2.085, 8.427, -5.5], [-6.256, 3.612, -4.666], [-4.17, 7.223, -4.666], [-2.085, 3.612, -4.666], [0.0, 7.223, -4.666], [0.0, 0.0, -4.666], [2.085, 3.612, -4.666], [4.17, 7.223, -4.666], [-6.256, 3.612, -2.112], [-4.17, 7.223, -2.112], [-2.085, 3.612, -2.112], [0.0, 7.223, -2.112], [0.0, 0.0, -2.112], [2.085, 3.612, -2.112], [4.17, 7.223, -2.112], [-8.341, 4.816, -1.277], [4.17, 4.816, -1.277], [-4.17, 4.816, -1.277], [-2.085, 8.427, -1.277], [-2.085, 1.204, -1.277], [0.0, 4.816, -1.277], [2.085, 8.427, -1.277], [-8.341, 4.816, 1.277], [4.17, 4.816, 1.277], [-4.17, 4.816, 1.277], [-2.085, 8.427, 1.277], [-2.085, 1.204, 1.277], [0.0, 4.816, 1.277], [2.085, 8.427, 1.277], [-6.256, 3.612, 2.112], [-4.17, 7.223, 2.112], [-2.085, 3.612, 2.112], [0.0, 7.223, 2.112], [0.0, 0.0, 2.112], [2.085, 3.612, 2.112], [4.17, 7.223, 2.112], [-6.256, 3.612, 4.666], [-4.17, 7.223, 4.666], [-2.085, 3.612, 4.666], [0.0, 7.223, 4.666], [0.0, 0.0, 4.666], [2.085, 3.612, 4.666], [4.17, 7.223, 4.666], [-8.341, 4.816, 5.5], [4.17, 4.816, 5.5], [-4.17, 4.816, 5.5], [-2.085, 8.427, 5.5], [-2.085, 1.204, 5.5], [0.0, 4.816, 5.5], [2.085, 8.427, 5.5], [-8.332, 4.736, 7.967], [-2.102, 1.25, 8.03], [2.032, 8.34, 8.039], [4.378, 4.758, 8.045], [-0.034, 4.827, 8.047], [-4.176, 4.923, 8.066], [-2.209, 8.336, 8.07], [2.145, 3.618, 8.643], [-6.236, 3.532, 8.801], [8.304, 7.219, 8.808], [4.174, 7.225, 8.872], [-2.099, 3.625, 8.986], [-0.055, 7.209, 9.014], [-4.158, 7.18, 9.144], [2.414, 2.721, 10.937], [-9.8, 4.166, 11.176], [-6.898, 3.717, 11.254], [4.377, 7.623, 11.317], [-1.921, 4.276, 11.402], [-0.62, 6.814, 11.442], [-4.554, 3.57, 12.444], [-2.325, 9.436, 12.568], [1.548, 4.453, 12.552], [-0.963, 2.087, 12.923], [1.114, 8.273, 12.898], [-3.57, 6.798, 13.44], [4.342, 4.861, 13.484], [-1.574, 5.632, 13.713], [4.519, 7.181, 13.889], [-8.026, 4.502, 14.045], [-3.327, 2.264, 14.044], [0.048, 3.968, 14.174], [2.168, 6.044, 14.182], [-1.214, 8.161, 14.213], [-5.996, 2.824, 14.262], [-3.9, 8.97, 14.269], [2.758, 3.292, 14.32], [-10.349, 3.69, 14.356], [-4.117, 4.747, 14.414], [-5.268, 6.88, 15.176], [1.06, 8.073, 15.226], [-1.104, 2.054, 15.276], [-2.712, 6.898, 15.766], [-6.463, 4.713, 15.81], [-8.55, 3.022, 15.85], [3.945, 5.446, 15.838], [-0.188, 5.932, 15.837], [3.533, 8.146, 15.886], [-2.301, 4.226, 15.882], [1.418, 2.063, 15.895], [6.071, 7.152, 15.902], [1.7, 4.482, 16.419], [-2.428, 9.286, 16.469], [-4.505, 3.256, 16.506], [2.087, 6.881, 17.268], [-4.173, 5.707, 17.232], [0.008, 0.86, 17.308], [-4.704, 8.395, 17.236], [-0.545, 3.585, 17.264], [1.557, 9.595, 17.272], [-2.61, 1.752, 17.318], [-0.529, 7.778, 17.244], [-6.793, 6.584, 17.233], [4.509, 6.88, 18.022], [-1.747, 5.695, 17.997], [-7.986, 4.473, 18.016], [-5.546, 4.464, 18.674], [6.97, 6.851, 18.696], [0.711, 5.668, 18.674], [-2.982, 3.578, 18.708], [-0.891, 9.58, 18.687], [3.254, 4.765, 18.658], [-5.04, 1.781, 18.721], [-2.958, 7.81, 18.675], [1.224, 3.004, 18.69], [-5.229, 6.887, 19.4], [-1.043, 2.07, 19.429], [1.034, 8.084, 19.414], [-6.952, 3.281, 20.149], [5.545, 5.682, 20.14], [-0.715, 4.485, 20.145], [5.038, 8.379, 20.158], [-1.227, 7.182, 20.143], [-7.48, 5.977, 20.144], [-3.303, 5.391, 20.137], [-9.549, 4.183, 20.155], [2.951, 6.577, 20.147], [-4.516, 3.278, 20.864], [-2.439, 9.296, 20.864], [1.722, 4.475, 20.863], [4.162, 4.475, 21.564], [-2.084, 3.271, 21.586], [-0.002, 9.295, 21.571], [-3.665, 7.191, 21.567], [0.51, 2.368, 21.592], [2.601, 8.395, 21.575], [-5.735, 5.382, 21.572], [-1.561, 0.569, 21.594], [0.513, 6.586, 21.572], [4.512, 6.889, 22.306], [-1.749, 5.683, 22.306], [-7.996, 4.474, 22.314], [2.758, 3.281, 23.033], [-3.482, 2.099, 23.038], [-1.405, 8.106, 23.022], [-4.007, 4.766, 23.034], [-1.921, 10.772, 23.053], [2.25, 5.962, 23.029], [-3.99, 8.995, 23.038], [0.174, 4.179, 23.042], [-6.047, 2.985, 23.045], [-5.226, 6.881, 23.686], [-1.044, 2.069, 23.732], [1.044, 8.102, 23.681]]}, "structure_relaxed_in_r2scan": {"lattice_angstrom": [[8.341, 7.223, 0.0], [-10.426, 3.612, 0.0], [-0.068, -3.979, 39.676]], "species": ["V", "V", "V", "V", "V", "V", "V", "V", "V", "Rh", "Rh", "Rh", "V", "V", "V", "V", "V", "V", "V", "V", "V", "Rh", "Rh", "Rh", "V", "V", "V", "V", "V", "V", "V", "V", "V", "S", "S", "S", "S", "S", "S", "S", "S", "S", "Cd", "Cd", "Cd", "Cd", "Cd", "Cd", "Cd", "S", "S", "S", "S", "S", "S", "S", "Cd", "Cd", "Cd", "Cd", "Cd", "Cd", "Cd", "S", "S", "S", "S", "S", "S", "S", "Cd", "Cd", "Cd", "Cd", "Cd", "Cd", "Cd", "S", "S", "S", "S", "S", "S", "S", "Cd", "Cd", "Cd", "Cd", "Cd", "Cd", "Cd", "S", "S", "S", "S", "S", "S", "S", "Cd", "Cd", "Cd", "Cd", "Cd", "Cd", "Cd", "S", "S", "S", "S", "S", "S", "S", "Cd", "Cd", "Cd", "Cd", "Cd", "Cd", "Cd", "S", "S", "S", "S", "S", "S", "S", "Cd", "Cd", "Cd", "Cd", "Cd", "Cd", "S", "S", "S", "S", "S", "S", "S", "Rh", "Rh", "S", "V", "V", "V", "V", "V", "V", "V", "V", "V", "Rh", "Rh", "Rh", "V", "V", "V", "V", "V", "V", "V", "V", "V", "Rh", "Rh", "Rh", "V", "V", "V", "V", "V", "V", "V", "V", "V", "Rh", "Rh", "Rh", "V", "V", "V", "V", "V", "V", "V", "V", "V", "Rh", "Rh", "Rh", "V", "V", "V", "V", "V", "V", "V", "V", "V", "Rh", "Rh", "Rh", "V", "V", "V", "V", "V", "V", "V", "V", "V", "Rh", "Rh", "Rh", "V", "V", "V", "V", "V", "V", "V", "V", "V", "Rh", "Rh", "Rh"], "cartesian_positions_angstrom": [[-4.338, 2.12, -15.217], [7.724, 7.297, -15.224], [4.085, 5.116, -15.202], [-4.788, 4.876, -15.209], [-0.089, 9.918, -15.212], [1.958, 3.346, -15.192], [-2.216, 8.149, -15.174], [-2.197, 3.917, -15.169], [1.456, 6.078, -15.161], [1.788, 8.436, -14.446], [-0.299, 2.412, -14.421], [-4.43, 7.28, -14.418], [-6.237, 3.725, -13.822], [-8.687, 4.613, -13.842], [0.022, 4.837, -13.788], [-2.593, 1.411, -13.793], [3.807, 6.953, -13.762], [6.25, 6.129, -13.79], [-2.516, 5.785, -13.74], [-6.697, 6.276, -13.763], [-0.504, 7.454, -13.616], [-1.699, 9.704, -13.262], [-3.815, 3.671, -13.158], [2.502, 4.832, -13.151], [-1.437, 3.522, -12.316], [0.824, 9.69, -12.31], [1.291, 2.79, -12.243], [3.293, 8.76, -12.291], [1.176, 6.938, -12.149], [-4.818, 5.865, -12.178], [4.962, 4.798, -12.211], [-2.803, 7.555, -12.109], [-0.749, 0.998, -12.012], [-1.053, 5.71, -11.852], [-8.893, 4.205, -11.55], [-2.851, 1.848, -11.48], [6.784, 6.037, -11.485], [3.515, 3.137, -11.451], [-5.667, 3.645, -11.433], [3.358, 6.578, -11.4], [-0.509, 8.272, -11.181], [-0.199, 2.748, -10.472], [-4.083, 7.102, -9.514], [-2.038, 3.604, -8.74], [2.061, 3.575, -8.845], [4.114, 7.057, -8.737], [-6.191, 3.668, -8.742], [-0.133, 7.39, -8.64], [8.246, 7.291, -9.011], [4.238, 4.645, -8.102], [-4.093, 4.868, -8.072], [2.091, 8.449, -8.068], [-8.356, 4.757, -8.055], [-2.282, 8.512, -8.058], [0.049, 4.961, -8.014], [-2.203, 1.16, -8.011], [-8.341, 4.816, -5.5], [4.17, 4.816, -5.5], [-4.17, 4.816, -5.5], [-2.085, 8.427, -5.5], [-2.085, 1.204, -5.5], [0.0, 4.816, -5.5], [2.085, 8.427, -5.5], [-6.256, 3.612, -4.666], [-4.17, 7.223, -4.666], [-2.085, 3.612, -4.666], [0.0, 7.223, -4.666], [0.0, 0.0, -4.666], [2.085, 3.612, -4.666], [4.17, 7.223, -4.666], [-6.256, 3.612, -2.112], [-4.17, 7.223, -2.112], [-2.085, 3.612, -2.112], [0.0, 7.223, -2.112], [0.0, 0.0, -2.112], [2.085, 3.612, -2.112], [4.17, 7.223, -2.112], [-8.341, 4.816, -1.277], [4.17, 4.816, -1.277], [-4.17, 4.816, -1.277], [-2.085, 8.427, -1.277], [-2.085, 1.204, -1.277], [0.0, 4.816, -1.277], [2.085, 8.427, -1.277], [-8.341, 4.816, 1.277], [4.17, 4.816, 1.277], [-4.17, 4.816, 1.277], [-2.085, 8.427, 1.277], [-2.085, 1.204, 1.277], [0.0, 4.816, 1.277], [2.085, 8.427, 1.277], [-6.256, 3.612, 2.112], [-4.17, 7.223, 2.112], [-2.085, 3.612, 2.112], [0.0, 7.223, 2.112], [0.0, 0.0, 2.112], [2.085, 3.612, 2.112], [4.17, 7.223, 2.112], [-6.256, 3.612, 4.666], [-4.17, 7.223, 4.666], [-2.085, 3.612, 4.666], [0.0, 7.223, 4.666], [0.0, 0.0, 4.666], [2.085, 3.612, 4.666], [4.17, 7.223, 4.666], [-8.341, 4.816, 5.5], [4.17, 4.816, 5.5], [-4.17, 4.816, 5.5], [-2.085, 8.427, 5.5], [-2.085, 1.204, 5.5], [0.0, 4.816, 5.5], [2.085, 8.427, 5.5], [-8.313, 4.771, 7.99], [-2.096, 1.244, 8.037], [2.036, 8.369, 8.041], [4.328, 4.731, 8.061], [0.014, 4.812, 8.068], [-4.163, 4.911, 8.081], [-2.201, 8.352, 8.08], [2.152, 3.59, 8.793], [-6.232, 3.546, 8.825], [8.319, 7.232, 8.809], [4.169, 7.216, 8.834], [-2.082, 3.623, 8.962], [-0.049, 7.212, 8.988], [-4.158, 7.188, 9.119], [2.642, 2.693, 11.151], [-9.766, 4.192, 11.195], [-6.942, 3.528, 11.311], [4.382, 7.696, 11.265], [-1.978, 4.266, 11.409], [-0.655, 6.821, 11.43], [-4.52, 3.6, 12.392], [-2.321, 9.452, 12.611], [1.464, 4.525, 12.524], [-0.972, 2.097, 12.88], [1.114, 8.221, 12.893], [-3.6, 6.816, 13.431], [4.275, 4.878, 13.464], [-1.598, 5.645, 13.706], [4.469, 7.241, 13.82], [-8.007, 4.498, 14.021], [-3.376, 2.312, 14.014], [0.01, 3.962, 14.164], [2.216, 6.073, 14.105], [-1.204, 8.153, 14.218], [-5.958, 2.802, 14.204], [-4.006, 8.99, 14.216], [2.77, 3.273, 14.259], [-10.325, 3.739, 14.359], [-4.149, 4.738, 14.431], [-5.262, 6.871, 15.252], [1.059, 8.072, 15.236], [-1.124, 2.046, 15.261], [-2.724, 6.915, 15.742], [-6.474, 4.679, 15.81], [-8.553, 3.035, 15.858], [3.953, 5.471, 15.804], [-0.186, 5.92, 15.832], [3.559, 8.141, 15.899], [-2.296, 4.237, 15.867], [1.439, 2.08, 15.869], [6.034, 7.139, 15.848], [1.719, 4.485, 16.393], [-2.441, 9.294, 16.434], [-4.509, 3.244, 16.513], [2.077, 6.881, 17.26], [-4.168, 5.693, 17.228], [-0.01, 0.868, 17.277], [-4.687, 8.398, 17.239], [-0.523, 3.587, 17.232], [1.567, 9.591, 17.273], [-2.617, 1.766, 17.317], [-0.538, 7.785, 17.231], [-6.801, 6.581, 17.242], [4.514, 6.868, 18.032], [-1.748, 5.698, 17.991], [-7.992, 4.48, 18.016], [-5.552, 4.46, 18.682], [6.961, 6.855, 18.69], [0.707, 5.658, 18.677], [-2.981, 3.582, 18.703], [-0.893, 9.592, 18.673], [3.262, 4.768, 18.663], [-5.042, 1.771, 18.728], [-2.949, 7.812, 18.67], [1.216, 2.999, 18.69], [-5.224, 6.89, 19.402], [-1.053, 2.075, 19.427], [1.029, 8.084, 19.417], [-6.963, 3.282, 20.151], [5.549, 5.681, 20.153], [-0.71, 4.48, 20.139], [5.037, 8.379, 20.166], [-1.222, 7.177, 20.136], [-7.476, 5.976, 20.15], [-3.307, 5.393, 20.136], [-9.56, 4.183, 20.148], [2.945, 6.576, 20.148], [-4.517, 3.279, 20.871], [-2.438, 9.297, 20.867], [1.72, 4.466, 20.868], [4.157, 4.471, 21.571], [-2.089, 3.276, 21.59], [-0.001, 9.294, 21.565], [-3.656, 7.192, 21.569], [0.512, 2.363, 21.594], [2.602, 8.388, 21.572], [-5.735, 5.384, 21.578], [-1.563, 0.568, 21.599], [0.514, 6.583, 21.571], [4.509, 6.881, 22.32], [-1.744, 5.682, 22.306], [-7.999, 4.476, 22.327], [2.766, 3.277, 23.045], [-3.482, 2.085, 23.039], [-1.395, 8.107, 23.015], [-4.004, 4.771, 23.034], [-1.922, 10.781, 23.053], [2.242, 5.958, 23.028], [-3.998, 8.991, 23.052], [0.162, 4.157, 23.054], [-6.063, 2.974, 23.041], [-5.229, 6.882, 23.678], [-1.058, 2.07, 23.746], [1.048, 8.094, 23.676]]}}], "notes_on_the_results": {"notes": ["in cell 1 the two interfaces together are rich in the semiconductor's anions, as the search could choose among a face's endings and add atoms; a real contact with fewer to draw on could have another barrier", "the search could add or remove atoms at the chemical potentials given, as if from a reservoir, and the interface energy includes what that gained; had the two crystals been their only source, with pure elements left over, the same cells would give 1.28 J/m², or less if those elements reacted in turn", "the calculated gap is 0.2 to 0.4 eV narrower than the measured one"]}, "run_times": ["structure search with the learned potential PET-MAD (226 atoms): 1,387 s on 16 vCPUs (AMD EPYC).", "r²SCAN relaxation in our DFT code (226 atoms): 261 s on 60 vCPUs (Intel Xeon).", "r²SCAN single point in our DFT code (226 atoms): 1,121 s on 60 vCPUs (AMD EPYC)."]}